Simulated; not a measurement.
{"formula": "BiAlO3", "space_group": "Pmc2_1", "property": "orbital make-up of the electronic states", "method": {"name": "r²SCAN, with Löwdin's projections of the states", "program": "our DFT code", "known_error": "In our tests on 61 crystals, our DFT code and VASP agreed within 0.05 eV on a centre and 1 point on a share nine times in ten, but another choice of orbitals often changes a share by 10 to 60% of itself, and typically moves a centre by 0.1 eV, or by 0.3 for an early metal's d and 0.7 for a metal's p."}, "notes": ["Our DFT code projects the states on free atoms' orbitals, made orthogonal by Löwdin's method, and our own script averages over energy, so counts and shares are approximate.", "A shell's centre is the mean energy of the middle 80% of its filled states, over all its element's atoms, and its marks are the means around their 10% and 90% points. Its count includes its share of the bonds, so a formally empty shell has one too.", "What a shell has below the lowest energy that is counted, as in the 2s bands of N, O and F, is left out, so its count can be short.", "Energies are from the valence-band top, and states are counted down to −12 eV, or −17 for Bi 6s. A shell may have gaps between its marks, so its centre is a mean and needn't be a level. Weight in a distant band can pull a mark far out, and the centre too.", "The shares of the highest filled and the lowest empty state are means over any states that are degenerate with them. Those within 0.3 eV can differ, since a flatter band nearby can outweigh that state.", "The rest of the states lies in shells that aren't named, such as most elements' outer s, or in no orbital, as between the atoms.", "These states are calculated without spin–orbit coupling, which would split Bi 6p.", "The remaining notes are on the crystal's structure and ground state.", "With spin–orbit coupling a gap in r²SCAN is usually too narrow, so it needn't be nearer the real one than the gap without."], "caution": "The crystal's structure or ground state is in some doubt; see the notes after the results.", "structure": {"cell": {"a": 3.637, "b": 5.593, "c": 5.75}, "sites": [["Bi", "2a", 0, 0.1952, 0], ["Al", "2b", 0.5, 0.2953, 0.4372], ["O", "2a", 0, 0.2381, 0.3819], ["O", "2b", 0.5, 0.0222, 0.6247], ["O", "2b", 0.5, 0.4635, 0.144]], "relaxed_in": "r²SCAN", "starting_structure": "a calculated one from the Alexandria database"}, "values": {"filled_shells": {"Bi 6s": {"electrons_per_atom": 1.7, "centre_eV": -8.24, "lower_mark_eV": -9.8, "upper_mark_eV": -1.1}, "Bi 6p": {"electrons_per_atom": 1.3, "centre_eV": -3.6, "lower_mark_eV": -5.3, "upper_mark_eV": -1.2}, "Al 3p": {"electrons_per_atom": 0.7, "centre_eV": -4.39, "lower_mark_eV": -7.4, "upper_mark_eV": -2.1}, "O 2p": {"electrons_per_atom": 5.1, "centre_eV": -2.73, "lower_mark_eV": -5.7, "upper_mark_eV": -0.8}}, "shares_within_0.3_eV_of_the_valence_band_top_percent": {"O 2p": 76, "Bi 6s": 15, "Bi 6p": 8, "the rest": 1}, "shares_within_0.3_eV_of_the_conduction_band_bottom_percent": {"Bi 6p": 70, "O 2p": 11, "Al 3p": 3, "Bi 6s": 2, "the rest": 14}, "shares_of_the_highest_filled_state_percent": {"O 2p": 74, "Bi 6s": 17, "Bi 6p": 8, "the rest": 1}, "shares_of_the_lowest_empty_state_percent": {"Bi 6p": 72, "O 2p": 8, "Al 3p": 3, "Bi 6s": 2, "the rest": 15}}, "ground_state": {"method": "r²SCAN", "program": "our DFT code", "energy_above_hull_meV_per_atom": 59, "magnetic_order": "none"}, "notes_on_the_results": {"notes": ["The remaining notes are on the crystal's structure and ground state.", "Another structure of this formula, one built by analogy with a form of BiGaO₃, in space group Pcca, lies 13 meV per atom below the crystal.", "Another structure of this formula, a measured one (COD 4002369) in space group R3c, lies 6 meV per atom below the crystal.", "Without spin–orbit coupling, a wide gap in r²SCAN of an oxide of Bi is typically within about 10% of the measured edge of absorption."]}, "run_times": {"this_property": ["Our DFT code, r²SCAN single point with density of states (10 atoms, 175 k-points, 1,500-point k-mesh for the density of states): 17 s on 16 vCPUs (AMD EPYC)."]}}